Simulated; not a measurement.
{"formula": "Dy2FeGa8", "space_group": "P4/mmm", "property": "magnetic moments under pressure", "method": {"name": "r²SCAN, from cells of slightly less and more volume with the shape and atoms relaxed, at 0 K", "program": "our DFT code", "known_error": "In our tests of r²SCAN on three strongly magnetic metals, the net moment's fall with pressure was within 12% of the measured one in two of them, but three times too small in YFe₂, and in 29 crystals whose d ln m/d ln V was 1 or more, another meta-GGA found no magnetic order in half, and typically differed by a factor of two in the rest; none of those tests used our PAW files with 4f in the core."}, "notes": ["The remaining notes are on the crystal's structure and ground state.", "Dy is calculated as trivalent, with its 4f electrons held in the core, so their moment and levels are left out. Its PAW file is pslibrary's, regenerated with an added f projector that was set by agreement with VASP.", "r²SCAN puts the magnetic metals Cr, Fe and Co too low in energy beside many of their compounds, so one that has been made can seem unstable, most of all where that element is among its competing phases.", "r²SCAN can give a metal moments that are too large, or that the real one lacks, and can choose the wrong order."], "values": {"log_moment_slope_with_log_volume": 1.65, "hydrostatic_bulk_modulus_GPa": 80.5}, "structure": {"cell": {"a": 4.21, "c": 11.09}, "sites": [["Dy", "2g", 0, 0, 0.3077], ["Fe", "1a", 0, 0, 0], ["Ga", "2e", 0, 0.5, 0.5], ["Ga", "2h", 0.5, 0.5, 0.3061], ["Ga", "4i", 0, 0.5, 0.1174]], "relaxed_in": "r²SCAN", "starting_structure": "a calculated one from the Materials Project"}, "ground_state": {"method": "r²SCAN", "program": "our DFT code", "energy_above_hull_meV_per_atom": 16, "magnetic_order_without_4f_moments": "antiferromagnetic"}, "notes_on_the_results": {"notes": ["With 2% less and more volume (steps of 0.02 in ln V), and the shape and atoms relaxed, in the same magnetic order, the pressure changes by +1.68 and −1.54 GPa, which is a bulk modulus of 80.5 GPa. Each 1% of volume changes a by 0.35% and c by 0.29%.", "The integral of the spin density's size, which is 0.25 μB per atom, changes by −3.43% when squeezed and by +3.19% when stretched, so d ln m/d ln V is 1.65."]}, "run_times": {"this_property": ["Our DFT code, r²SCAN relaxation in a fixed cell, 5 runs (22 atoms, 243 k-points, spin-polarised): from 30 s (1 step) to 52 s (4 steps) on 16 vCPUs (AMD EPYC), summing to 3.1 min."]}}